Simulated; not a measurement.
{"formula": "CaNi2P2", "space_group": "I4/mmm", "property": "surface energy and work function", "of": {"face": "(0 0 1)", "terminations": ["Ca, with P at 1.16 Å beneath it as cut", "P, with 2 Ni at 1.16 Å beneath it as cut"]}, "method": {"name": "r²SCAN on a slab", "program": "dft", "known_error": "In our r²SCAN tests, work functions were 0.2 eV too low on average and up to 0.7 (37 faces of 16 crystals), and five elements' mean surface energies within 21% of measurement; compounds' are untested."}, "notes": ["The surface stress is rough: in our test on one face of a metal, it went from 0.8 to 1.9 N/m with the mesh and the thickness.", "The cut breaks 26.4 Ca–P (2.99 Å) and 6.6 P–P (2.33 Å) bonds per nm², for the two new faces together.", "The slab's two sides differ, so its energy and stress are their means, and any pair of numbers is in the order of the terminations.", "The slab is bare and stoichiometric. A learned potential (PET-OMat) chose its cut and starting positions, from which r²SCAN relaxed it, with its middle held. A reconstruction may have been missed, and no other thickness was tried."], "structure": {"cell": {"a": 3.891, "c": 9.31}, "sites": [["Ca", "2a", 0, 0, 0], ["Ni", "4d", 0, 0.5, 0.25], ["P", "4e", 0, 0, 0.3751]], "relaxed_in": "r²SCAN", "starting_structure": "a calculated one from the Materials Project", "slab": {"atoms": 15, "thickness_A": 14.0, "surface_cell": {"a": 3.89, "b": 3.89, "gamma": 90.0}}}, "values": {"mean_surface_energy_J_per_m2": 1.27, "work_function_eV": [2.36, 5.15], "mean_tensile_surface_stress_averaged_over_directions_N_per_m": 0.9, "outer_atoms_move_out_from_slab_middle_A": [{"Ca": -0.11}, {"P": -0.1}]}, "ground_state": {"method": "r²SCAN", "program": "dft", "energy_above_hull_meV_per_atom": 0, "magnetic_order": "none"}, "notes_on_the_results": {"notes": ["Another cut of this face gives 1.2 J/m²."]}, "run_times": {"this_property": ["The learned potential PET-OMat, first guess at the structure, which DFT may not use (5 atoms): 8 s on 4 vCPUs (AMD EPYC).", "The learned potential PET-OMat, screening and relaxations of candidate slabs, 3 runs (at most 112 atoms): from 33 s (1 face) to 2.6 min (12 faces) on 16 vCPUs (AMD EPYC), summing to 3.7 min.", "r²SCAN relaxation in a fixed cell, 5 runs (cell with vacuum): from 16 s (15 atoms, 100 k-points, 4 steps) to 58 s (30 atoms, 50 k-points, 5 steps) on 16 vCPUs (AMD EPYC), summing to 3.1 min.", "r²SCAN single point, 6 runs: from 22 s (10 atoms, 1,372 k-points) to 71 s (40 atoms, 70 k-points, cell with vacuum) on 16 vCPUs (AMD EPYC), summing to 4.0 min.", "r²SCAN single point, 4 runs: from 11 s (5 atoms, 14×14×14 k-mesh) to 51 s (5 atoms, 2,646 k-points) on 4 vCPUs (AMD EPYC), summing to 2.0 min.", "Together these used 3.1 vCPU-hours.", "These runs were for 5 cuts of its faces together."]}}